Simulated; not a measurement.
{"formula": "Yb5Au3", "space_group": "I4/mcm", "property": "plasma frequency and Fermi velocity", "method": {"name": "r²SCAN", "program": "The DFT code and BoltzTraP2 26.3.1", "known_error": "In our tests on 28 metals, its plasma frequencies missed the measured ones by 13% in the median and were mostly too high, most of all in the magnets Fe and FeSn, at 1.7 and 2.6 times the measured."}, "notes": ["BoltzTraP2 interpolated the bands from 851 irreducible k-points. The sums over the Fermi surface are at 300 K, without spin–orbit coupling. The plasma frequency is Drude's, unscreened. All electrons are taken to have one mean free path λ, which isn't calculated. Correlations that make electrons heavier are left out.", "The remaining notes are on the crystal's structure and ground state.", "r²SCAN binds trivalent Yb too weakly, by about 0.6 eV for each Yb atom beyond its usual error, and divalent YbCl₂ by 0.4, in our tests against measurement. It also puts Yb's filled 4f levels too high, which narrows the gap of a compound of divalent Yb or closes it."], "caution": "The crystal's structure or ground state is in some doubt; see the notes after the results.", "structure": {"cell": {"a": 7.677, "c": 14.061}, "sites": [["Yb", "4c", 0, 0, 0], ["Yb", "16l", 0.1674, 0.6674, 0.1457], ["Au", "4a", 0, 0, 0.25], ["Au", "8h", 0.3679, 0.8679, 0]], "relaxed_in": "r²SCAN", "starting_structure": "a measured one from the Crystallography Open Database"}, "values": {"plasma_frequency_eV": 2.21, "rms_fermi_velocity_1e5_m_per_s": 2.36, "resistivity_times_mean_free_path_1e-16_ohm_m2": 26.3, "lowest_plasma_frequency_eV": 2.01, "highest_plasma_frequency_eV": 2.3, "resistivity_times_mean_free_path_along_best_axis_1e-16_ohm_m2": 24.5, "resistivity_times_mean_free_path_along_worst_axis_1e-16_ohm_m2": 30.8}, "ground_state": {"method": "r²SCAN", "program": "dft", "energy_above_hull_meV_per_atom": 0, "magnetic_order": "none"}, "notes_on_the_results": {"notes": ["The plasma frequency is 2.30 eV in the ab plane and 2.01 along c, with a root mean square of 2.21. On their own k-mesh, these sums have 0.86 states per eV and atom at the Fermi level.", "The resistivity times λ is 24.5 × 10⁻¹⁶ Ω m² in the ab plane and 30.8 along c, with a harmonic mean of 26.3.", "The remaining notes are on the crystal's structure and ground state.", "Spin–orbit coupling takes the ground state's density of states at the Fermi level from 0.88 to 2.34 per eV per atom. So large a change may come from a sharp peak, and is then unreliable."]}, "run_times": {"this_property": ["r²SCAN single point with band energies, 10 runs (16 atoms, 5×5×5 k-mesh): from 10 s (bands at 27 k-points) to 66 s (bands at 425 k-points) on 16 vCPUs (AMD EPYC), summing to 8.0 min.", "BoltzTraP2, band interpolation and Boltzmann transport, 5 runs (16 atoms, 75 bands): from 9 s (27 irreducible k-points) to 28 s (851 irreducible k-points) on 4 vCPUs (AMD EPYC), summing to 68 s.", "Together these used 2.2 vCPU-hours."]}}